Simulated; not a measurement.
{"formula": "MgV2O6", "space_group": "C2/m", "property": "relaxed structure and ground state", "method": {"name": "revPBE", "program": "dft", "in_general": "The crystal is relaxed with density functional theory in a plane-wave PAW code, using revPBE, a GGA functional, with spin. DFT starts from a learned potential's guess (PET-MAD or PET-OMat) where that lies near the starting structure, and from the starting structure too where the guess goes far. A few collinear magnetic orders are tried wherever a moment survives, and the relaxation keeps the starting symmetry unless such an order lowers it. All this is at 0 K, for perfectly ordered crystals, without zero-point energy, spin–orbit coupling, a Hubbard U or long-range dispersion forces."}, "caution": "Some of these results are doubtful; see the notes after them.", "values": {"volume_Å3_per_atom": 17.91, "density_g_per_cm3": 2.29, "formation_energy_eV_per_atom": -2.376, "band_gap_eV": 2.53, "least_direct_gap_eV": 2.9, "magnetic_order": "none"}, "structure": {"cell": {"a": 10.401, "b": 3.149, "c": 10.342, "beta": 107.84}, "sites": [["Mg", "2a", 0, 0, 0], ["V", "4i", 0.2202, 0, 0.7742], ["O", "4i", 0.1089, 0, 0.8572], ["O", "4i", 0.2971, 0, 0.3167], ["O", "4i", 0.3764, 0, 0.8911]], "relaxed_in": "revPBE", "starting_structure": "a measured one from the Crystallography Open Database", "before_relaxation": {"space_group": "C2/m", "cell": {"a": 9.279, "b": 3.502, "c": 6.731, "beta": 111.77}, "sites": [["Mg", "2a", 0, 0, 0], ["V", "4i", 0.1949, 0, 0.6564], ["O", "4i", 0.0393, 0, 0.7236], ["O", "4i", 0.307, 0, 0.4348], ["O", "4i", 0.3483, 0, 0.8867]]}}, "measured": ["The calculation began from the structure of COD 1522587 (Ng and Calvo, Canadian Journal of Chemistry 50, 3619, 1972)."], "notes_on_the_results": {"notes": ["Relaxed MgV₂O₆: space group C2/m, 9 atoms in the primitive cell, 17.91 Å³ per atom, 2.29 g/cm³", "Neighbours: Mg has 6 O at 2.12 Å [MgO₆ octahedron, angles 84 to 96°]. V has 4 O (1 at 1.64, 1 at 1.70 and 2 at 1.81 Å) [VO₄ tetrahedron, uneven bonds, angles 107 to 120°]. O1 has 1 V at 1.64 Å and 1 Mg at 2.12 Å. O2 has 2 V at 1.81 Å (120° apart). O3 has 1 V at 1.70 Å and 2 Mg at 2.12 Å. The shortest Mg–Mg distance is 3.15 Å, V–V 3.15 Å and Mg–V 3.50 Å.", "The strongest bonds, judged by their lengths, form layers, and the shortest contact between those is O–O at 4.48 Å.", "DFT ends in this structure from the starting structure. From a learned potential's guess it ends in another form, which isn't clearly lower.", "Formation energy: −2.376 eV per atom, from hcp Mg (space group P6_3/mmc), bcc V (space group Im-3m) and O₂ molecules.", "Magnetism: no moments survive from a start with parallel spins.", "Band gap (revPBE): 2.53 eV, indirect, from the zone-boundary point k = (0, 0, 0.5) to a point near k = (0, 0.45, 0.08). The least direct gap is 2.90 eV, at a point near k = (0, 0.43, 0). Here k is in the reciprocal axes of the conventional cell."]}, "run_times": {"this_calculation": ["revPBE single point, 3 runs (9 atoms): from 6 s (80 k-points, spin-polarised) to 8 s (384 k-points) on 4 vCPUs (AMD EPYC), summing to 20 s.", "revPBE relaxation, 4 runs (9 atoms): from 4 s (48 k-points, 3 steps) to 14 s (80 k-points, 8 steps) on 4 vCPUs (AMD EPYC), summing to 41 s.", "revPBE relaxation (9 atoms, 240 k-points, 2 steps): 5 s on 16 vCPUs (Intel Xeon).", "revPBE single point with band energies, 3 runs (9 atoms, 80 k-points): from 5 s (bands at 30 k-points) to 7 s (bands at 126 k-points) on 4 vCPUs (AMD EPYC), summing to 18 s.", "Together these used 6.6 vCPU-minutes."]}}